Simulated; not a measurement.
{"film": "amorphous In–Ga–Zn oxide (In:Ga:Zn = 1:2:1)", "defect": "one added H", "method": "Plane-wave PAW DFT in VASP 6.6.1, with the potentials In_d, Ga_d_GW, Zn, O and H, at 450 eV, in a periodic amorphous cell of about 72 metal atoms, made self-consistent at the one k-point (¼, ¼, ¼). Each run begins with a rough one in PBEsol, which in a charged cell gives a BRMIX warning, as it starts from neutral atoms. Every run is a single point at a structure that r²SCAN relaxed in our DFT code, in a cell that a learned potential had quenched. A defect's structure is a minimum from a search about one site. It needn't be the lowest there, nor its charge the stable one. The cell has one defect for about 100 O, and a uniform background cancels any charge. Its O are matched to the perfect film's by the least movement, which also names any vacant site, and a distance from the defect is from the nearest of that site and its H. r²SCAN and LAK are meta-GGAs, and HSE06 is a screened hybrid. A shift is a core electron's binding energy, as XPS sees it, less its element's mean in the perfect cell. An initial-state shift has no hole, and is that of the depth of r²SCAN's 1s level, for the metals too. A shift with the hole comes from the cost in total energy of taking an electron from one atom's O 1s, In 3d, Ga 2p or Zn 2p shell and out of the cell, while the valence electrons relax, without spin, and the atoms and the other core electrons are held. That cost less the 1s level's depth is set against its mean over eight O, or two atoms of that metal, drawn at random from the perfect cell, and the difference is added to the initial-state shift. A defect's cell is aligned with the perfect one on the levels of the half of the atoms that lie furthest from the defect. The atoms described are any hydroxyl's O, the nearest metal to any H on metal and, where electrons are trapped, the nearby metal or pair of metals whose spheres gain most s electrons in r²SCAN. Beside an H, those must also match the metals that hold the electrons in our DFT code. If that leaves no O or no metal, the most changed one is added, which is that within 4 Å whose 1s level the defect moves most, up or down. In, Ga and Zn count as bonded to O within 2.65, 2.35 and 2.5 Å, and to H within 2.45, 2.2 and 2.25, and H to O within 1.3.", "film's_making": "The film is modelled by 8 cubic, periodic and stoichiometric cells of 171 atoms, with no surface and no hydrogen of their own. A learned potential cooled each from a melt, at 10 K/ps from 1,900 to 700 K, at no pressure. r²SCAN relaxed the cells to zero pressure, though a cube keeps a shear stress of about 1 GPa, and aged them: it put a vacancy (neutral, and +2) or a proton at each O, or a hydride beside each metal atom, relaxed, undid that and relaxed again, and kept any form that was over 0.04 eV lower with no O–O or metal–metal bond. A wider search can still find lower ones. A sputtered or ALD film isn't made so, and its structure may differ.", "known_errors": "An initial-state shift can have the wrong sign beside a defect: in our first 450 or so defects, r²SCAN's hole added 0.4 to 1.0 eV at a hydroxyl, and took 0.3 to 1.0 eV from a metal with trapped electrons, 0.2 ± 0.1 from a hydride's metal and 0.1 ± 0.2 from an O beside a vacancy. Beside a charged defect that was alone, with no free carriers, the shifts would be roughly 0.2 eV higher for each positive charge and lower for each negative one, which can be 100% of them, and that isn't added. The few drawn atoms leave the zero of the shifts with a hole unsure by about 0.04 eV, or 8% of a shift of 0.5 eV. In five defects' cells, a cutoff of 600 eV or four k-points moved r²SCAN's shifts by at most 0.01 eV, or 2% of their mean size. Between gases, such shifts were within about 5% of those of PySCF with all electrons, though each metal had only two or three gases. No larger cell was tried, and no second code has repeated a film.", "lab_check": "Against hydroxyls' measured O 1s shifts in eight crystalline hydroxides and oxyhydroxides, r²SCAN's were 14% (0.16 eV) off on average, mostly too small, which passes our bar of 25%. LAK's and HSE06's were 12% off. In amorphous InGaZnO₄, ZnGa₂O₄ and ZnAl₂O₄, seven separations of O 1s from a metal's line, less the same in that metal's own oxide, were 92% (0.23 eV) off in r²SCAN, which misses that bar, though the sources themselves scatter by 0.1 to 0.3 eV. The shifts of metal–metal bonds in GaSe and InSe had the right sign and were 33% too small, but are too few for a test. No shift at a vacancy or a hydride was checked.", "series": "XPS shifts: added H atoms in amorphous In–Ga–Zn oxide (In:Ga:Zn = 1:2:1)", "cell": {"name": "cell 5, site 157", "atoms_with_no_defect": "In18 Ga36 Zn18 O99", "side_Å": 13.03, "film's_density_g/cm³": 5.66}, "charge": "−1", "hydrogen_is": "H on metal", "atoms_within_4_Å_of_the_defect_or_described_below,_by_their_numbers_in_this_cell,_xyz_in_Å": "H 171: 0.00 0.00 0.00; Ga 52: 1.10 -0.95 0.47; Zn 63: -2.11 -0.41 0.77; O 90: -2.21 1.35 -0.25; O 87: -1.11 0.34 2.38; O 91: -0.34 0.73 -2.55; O 103: 2.77 -0.02 0.55; O 84: -1.10 -2.38 1.13; O 130: 1.33 -2.59 -0.37; O 164: -2.49 -0.82 -1.41; O 169: 1.30 -1.50 2.30; Ga 37: -2.14 0.96 -2.10; O 131: 2.26 1.97 -1.01; Ga 33: 2.44 1.84 0.92; Ga 47: 1.07 1.90 -2.36; O 132: 1.00 2.87 1.46; O 125: 2.20 -0.86 -2.44; Ga 28: -0.17 -0.92 3.30; Ga 23: -0.30 -3.47 -0.13; Zn 55: 3.42 0.30 -1.40; Ga 45: -2.16 3.03 0.31", "about_this_form": ["This form came from a search for H on metal, which usually isn't the lowest at this charge: in r²SCAN a hydroxyl beside a metal–metal bond is often lower."], "atoms": [{"line": "O 1s of atom 169", "is": "the most changed O within 4 Å", "neighbours_(and_how_many_O_each_metal_has)": "Ga at 1.87 Å (4 O), Ga at 1.92 Å (3 O), Zn at 2.02 Å (4 O), In at 2.31 Å (6 O)", "from_the_defect_Å": 3.04, "in_the_perfect_film": "Ga at 1.82 Å (4 O), Ga at 2.05 Å (5 O), Zn at 2.10 Å (5 O), In at 2.16 Å (6 O)", "moved_from_there_Å": 0.08, "initial-state_shift_in_r²SCAN_eV": 0.79, "of_which_the_change_from_the_perfect_film_eV": 0.7, "shift_with_the_hole_eV": {"r²SCAN": 0.75, "LAK": 0.76, "HSE06": 0.77}}, {"line": "Ga 2p of atom 52", "is": "the nearest metal to an H on metal", "neighbours": "O at 1.85, 1.92 and 1.92 Å; H at 1.53 Å; nearest metal Ga at 2.94 Å", "from_the_defect_Å": 1.53, "in_the_perfect_film": "O at 1.83, 1.90, 1.91, 2.00 and 2.05 Å; nearest metal Ga at 2.80 Å", "moved_from_there_Å": 0.4, "initial-state_shift_in_r²SCAN_eV": 0.42, "of_which_the_change_from_the_perfect_film_eV": 0.36, "shift_with_the_hole_eV": {"r²SCAN": 0.3, "LAK": 0.32, "HSE06": 0.25}}], "other_atoms_within_4_Å": {"columns": "the atom (and its neighbours), its distance from the defect in Å, its initial-state shift in r²SCAN, and the change in that from the perfect film, in eV", "rows": ["Zn 63 (5 O) 2.29 -0.55 0.11", "O 90 (Ga2Zn) 2.60 -0.52 -0.05", "O 87 (Ga2Zn) 2.65 -0.06 0.11", "O 91 (InGa2) 2.68 -0.07 0.29", "O 103 (InGa2Zn) 2.83 0.69 0.07", "O 84 (Ga2Zn) 2.85 -0.14 0.20", "O 130 (Ga3, was Ga3Zn) 2.93 0.49 0.54", "O 164 (InGa2Zn) 2.98 -0.31 -0.13", "Ga 37 (5 O) 3.14 -0.38 0.07", "O 131 (Ga2Zn, was Ga2) 3.16 -0.28 0.64", "Ga 33 (5 O) 3.19 0.10 0.28", "Ga 47 (4 O) 3.21 -0.05 0.49", "O 132 (Ga2Zn) 3.37 0.17 0.29", "O 125 (InGaZn, was InGa2Zn) 3.39 -0.48 -0.38", "Ga 28 (4 O) 3.43 -0.03 0.17", "Ga 23 (4 O, was 5 O) 3.48 0.07 0.22", "Zn 55 (4 O) 3.70 0.25 -0.35", "Ga 45 (4 O) 3.74 -0.15 0.07"]}, "initial-state_shifts_in_r²SCAN_of_the_cell's_99_O": {"mean_change_from_the_perfect_film_of_the_11_within_4_Å_eV": 0.21, "greatest_eV": {"here": 0.91, "at_the_same_sites_in_the_perfect_film": 1.03}, "number_over_+0.8_eV": {"here": 3, "at_the_same_sites_in_the_perfect_film": 4}}, "rough_addition_to_the_shifts_beside_the_defect_if_it_were_alone,_with_no_background_or_free_carriers,_as_a_point_charge_in_the_film's_calculated_static_permittivity_eV": -0.21, "mean_seconds_for_one_hole_on_16_vCPUs,_with_the_last_two_starting_from_r²SCAN's_orbitals": {"the start in PBEsol": 299, "r²SCAN": 516, "LAK": 475, "HSE06": 3030}, "run_times": ["r²SCAN ground state, with core levels and field gradients, in VASP, 2 runs (171 to 172 atoms): 551 to 727 s each on 16 vCPUs (AMD EPYC).", "single points with a core hole in r²SCAN, then LAK, then HSE06, in VASP, 2 runs (172 atoms): 4,061 to 4,583 s each on 16 vCPUs (AMD EPYC, Intel Xeon).", "LAK ground state, with core levels and field gradients, in VASP (172 atoms): 871 s on 16 vCPUs (AMD EPYC).", "HSE06 ground state, with core levels and field gradients, in VASP (172 atoms): 4,059 s on 16 vCPUs (AMD EPYC)."]}